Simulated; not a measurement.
{"formula": "Ba2RhCu2", "space_group": "R-3m", "property": "electric field gradients and quadrupole couplings", "method": {"name": "r²SCAN+rVV10", "program": "dft", "known_error": "In our tests on 74 crystals, 83 quadrupole couplings of various elements lay typically 10% from the measured ones, and within 25% four times in five, though small ones can be far off."}, "notes": ["The gradients are for atoms at rest. Vzz is the tensor's principal value of largest size. A coupling is the size of eQVzz/h, for the isotope's tabulated quadrupole moment Q (Stone, IAEA, INDC(NDS)-0833, 2021)."], "caution": "Some of these results are doubtful; see the notes after them.", "structure": {"cell": {"a": 4.314, "c": 27.882}, "sites": [["Ba", "6c", 0, 0, 0.424], ["Rh", "3a", 0, 0, 0], ["Cu", "6c", 0, 0, 0.3197]], "relaxed_in": "r²SCAN+rVV10", "starting_structure": "a calculated one from the Alexandria database"}, "values": {"sites": {"Ba": {"Vzz_1e21_V_per_m2": -8.08, "asymmetry": 0.0, "isotope": "137Ba", "quadrupole_coupling_size_MHz": 46.1, "highest_NQR_line_MHz": 23.0}, "Rh": {"Vzz_1e21_V_per_m2": 7.09, "asymmetry": 0.0}, "Cu": {"Vzz_1e21_V_per_m2": 7.54, "asymmetry": 0.0, "Vzz_axis": "along c", "isotope": "63Cu", "quadrupole_coupling_size_MHz": 40.1, "highest_NQR_line_MHz": 20.1}}}, "ground_state": {"method": "r²SCAN+rVV10", "program": "dft", "energy_above_hull_meV_per_atom": 64, "magnetic_order": "none"}, "notes_on_the_results": {"notes": ["By Löwdin's projections, Cu's d orbitals hold 9.72 electrons, and dxy + dx²−y² − (dxz + dyz)/2 − dz² is −0.03, with z along the axis of Vzz. These counts move charge from anions to cations, so they compare only between sites with like neighbours, and to about 0.03 electron. A positive imbalance makes Vzz more positive, but uneven p orbitals, which aren't counted, often outweigh it.", "At Ba and Rh, a coarser mesh of k-points may change the gradient by up to a quarter, or by 0.04 × 10²¹ V/m² where it is small."]}, "run_times": {"this_property": ["r²SCAN+rVV10 single point with electric field gradients (5 atoms, 3,200 k-points): 15 s on 16 vCPUs (AMD EPYC).", "r²SCAN+rVV10 single point with electric field gradients (5 atoms, 1,350 k-points): 22 s on 4 vCPUs (AMD EPYC).", "r²SCAN+rVV10 single point (5 atoms, 722 k-points): 32 s on 4 vCPUs (AMD EPYC).", "Together these used 7.6 vCPU-minutes."]}}